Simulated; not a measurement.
{"formula": "Rb3ReF8", "space_group": "P6_3mc", "property": "relaxed structure and formation energy", "method": {"name": "r²SCAN", "program": "dft", "known_error": "On oxides and halides in our tests, it missed measured formation enthalpies by 0.07 eV per atom and volumes by 1% on average. Its competing phases and elements may have used any of our builds. Put on one zero, their energies agreed within 0.13 meV per atom in nine of ten, but about one magnetic run in fifty ended in another state."}, "notes": ["A learned potential took the relaxation's first steps, and DFT finished it. No distortion of lower symmetry was looked for, except any that an order of spins or orbitals brings, so the crystal may be unstable against one.", "The values with spin–orbit coupling rest on a further run, with no atom moved and the spins started along c. All the others leave it out.", "The hull is built from a list of measured and predicted phases of these elements, in the same method. Most of those were relaxed by a learned potential and then loosely by DFT, which in a few left the potential's cell as it was.", "In our tests the cohesive energies of 22 transition metals missed by 0.4 eV per atom on average, and a compound carries its elements' errors in proportion.", "A label such as F1 counts that element's sites, in the structure's order.", "The formation energy is relative to bcc Rb, hcp Re and F₂ molecules.", "With spin–orbit coupling a gap in r²SCAN is usually too narrow, so it needn't be nearer the real one than the gap without.", "The magnetic orders were compared without spin–orbit coupling, which is strong on Re, and can change which is lowest.", "r²SCAN can choose the wrong magnetic order, or give one to a crystal that really has none."], "caution": "Some of these results are doubtful; see the notes after them.", "values": {"formation_energy_eV_per_atom": -2.795, "energy_above_hull_meV_per_atom": 0, "cohesive_energy_eV_per_atom": 4.2, "band_gap_eV": 2.27, "gap_is_direct": false, "least_direct_gap_eV": 2.64, "density_g_per_cm3": 4.78, "volume_Å3_per_atom": 17.22, "magnetic_order": "ferromagnetic", "kind_of_order_is_decided_in_this_method": false, "net_moment_μB_per_formula_unit": 2.0, "formation_energy_with_spin_orbit_eV_per_atom": -2.79, "band_gap_with_spin_orbit_eV": 2.03, "dimensions_of_bonding": 3, "is_polar": true, "nearest_neighbours_Å": {"Re–F": 1.94, "Rb–F": 2.79}, "neighbours": {"Rb": "10 F at 2.79 to 3.36 Å [1 more F at 3.84 Å]", "Re": "7 F (3 at 1.94, 1 at 1.95 and 3 at 1.96 Å)", "F1": "6 Rb (3 at 2.81 and 3 at 2.85 Å)", "F2": "1 Re at 1.95 Å and 3 Rb at 2.96 Å", "F3": "1 Re at 1.96 Å and 3 Rb (2 at 2.79 and 1 at 2.88 Å)", "F4": "1 Re at 1.94 Å and 4 Rb (2 at 3.03 and 2 at 3.36 Å)"}, "shortest_distances_of_other_pairs_Å": {"Rb–Rb": 3.99}, "lowest_mixture_of_other_formulas": [{"formula": "Rb2ReF7", "space_group": "Pmmn", "share_of_atoms": 0.833, "formation_energy_eV_per_atom": -2.76, "structure_is_by_analogy": true}, {"formula": "RbF", "space_group": "Fm-3m", "share_of_atoms": 0.167, "formation_energy_eV_per_atom": -2.87, "structure_is_from": "the Materials Project"}], "energy_above_that_mixture_meV_per_atom": -17}, "structure": {"cell": {"a": 8.535, "c": 6.55}, "sites": [["Rb", "6c", 0.1559, 0.8441, 0], ["Re", "2b", "1/3", "2/3", 0.4924], ["F", "2a", 0, 0, 0.2551], ["F", "2b", "1/3", "2/3", 0.7895], ["F", "6c", 0.2059, 0.7941, 0.5758], ["F", "6c", 0.4345, 0.5655, 0.3045]], "relaxed_in": "r²SCAN", "before_relaxation": {"source": "a guess, made by putting other elements into another crystal's structure, and relaxing or resizing it with learned potentials", "space_group": "P6_3mc", "cell": {"a": 8.491, "c": 6.572}, "sites": [["Rb", "6c", 0.1565, 0.8435, 0], ["Re", "2b", "1/3", "2/3", 0.4977], ["F", "2a", 0, 0, 0.2544], ["F", "2b", "1/3", "2/3", 0.7944], ["F", "6c", 0.2059, 0.7941, 0.5788], ["F", "6c", 0.4346, 0.5654, 0.3082]]}}, "notes_on_the_results": {"notes": ["The lowest orders that were compared lie within 1 meV per magnetic atom of each other, so in this method the crystal would order only below about 10 K, if at all, unless other pairs of spins couple more strongly.", "Learned potentials relaxed some other structures of this formula and put them higher, and DFT didn't calculate them, so one may still be lower.", "The relaxed crystal is itself among the listed phases, one built by analogy with a form of K₃TaF₈.", "The magnetic order is undecided, since the lowest states are too close to rank with confidence.", "The band gap runs from the top of the valence bands at K in the majority spin to the bottom of the conduction bands at A in the other. The least direct gap within one spin lies at L.", "Without a U, the gap in r²SCAN of a compound with moments on an open d shell can be several times too narrow."]}, "run_times": {"relaxation_and_ground_state": ["The learned potential PET-MAD, first guess at the structure, which DFT may not use (24 atoms): 17 s on 4 vCPUs (AMD EPYC).", "r²SCAN single point, 5 runs (24 atoms): from 8 s (36 k-points, light settings) to 45 s (4×4×4 k-mesh, spin-polarised, light settings) on 4 vCPUs, summing to 99 s.", "r²SCAN single point, 5 runs (spin-polarised): from 23 s (24 atoms, 150 k-points) to 57 s (48 atoms, 32 k-points, light settings) on 16 vCPUs (Intel Xeon), summing to 3.5 min.", "r²SCAN relaxation (24 atoms, 36 k-points, spin-polarised, 6 steps): 19 s on 16 vCPUs (Intel Xeon).", "r²SCAN single point with band energies, 3 runs (24 atoms, spin-polarised): from 24 s (3×3×3 k-mesh, bands at 17 k-points) to 63 s (150 k-points, bands at 45 k-points) on 16 vCPUs (Intel Xeon), summing to 2.1 min.", "r²SCAN+SOC single point with band energies, 2 runs (24 atoms, 3×3×3 k-mesh): 38 s (with a search for the band edges over many further k-points) and 54 s (bands at 17 k-points) on 16 vCPUs (Intel Xeon).", "Together these used 2.1 vCPU-hours."]}}